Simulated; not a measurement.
{"material": "amorphous SiO₂/largely crystalline HfO₂ with an oxide layer of In", "family": "dipole layers between amorphous silica and largely crystalline hafnia", "design": {"dopant": "In", "codopant": null, "share": 50}, "added_cations_1e14_per_cm2": {"In": 7.26}, "method": "Learned potentials made this structure. NEP89 quenched the two films, and PET-MAD relaxed them, and then, with every mass set to 25 u, melted the middle of the stack at 5000 K, held it at 3200 K for 4.5 ps, cooled it to 1400 K in 9 ps and then to 100 K, and relaxed it. r²SCAN at 500 eV (PAW, Γ point, dipole correction) then relaxed it for up to 12 steps, towards 0.12 eV/Å. Atoms tagged 0 stayed where the potentials put them, and those tagged 2 moved as one body. The undoped stacks' and crystalline oxides' values were calculated beforehand in the DFT code, with the same PAW files. A threshold shift is the vacuum step of a blank, which is the same stack with a layer of HfO₂, less this stack's.", "check_against_measurements": "This method missed its check: for six elements, differences between mean shifts were 0.32 V off, where 0.25 was allowed and predicting no change gives 0.44. That supports a large change's direction, and not its size. The other quantities are unchecked. No measured shift was compared for In.", "limits": "There is no silicon channel, gate metal or fixed charge, and the layer was put at the interface by hand. The potentials have no explicit long-range electrostatics. PET-MAD's energies favour large dipoles more than r²SCAN's do, so it probably exaggerates differences between layers. The slab's free faces can set its gap. The melt's height is fixed by an assumed volume for each oxide, which the added thickness mostly repeats.", "note": "This is one small glass. Its step scatters from glass to glass by 0.6 to 1.2 V, depending on the layer, so only the mean of many is a prediction. A state's shares are as the DFT code divides it among the atoms, and another division would give other shares.", "zero_of_the_shifts": "The blank only adds HfO₂ to HfO₂, which should shift nothing, yet its vacuum step lies 0.26 ± 0.05 V from that of the stack with no layer, for an unknown cause. So the zero of these shifts is unsure by about that much, and those from the blank were mostly more negative than the measured ones. This layer's mean shift is negative from the blank and positive from the stack with no layer, so the calculation doesn't show which way it moves a threshold.", "threshold_shift_of_all_cells_V": {"mean": -0.026, "standard_error": 0.066, "cells": 124, "mean_from_the_stack_with_no_layer": 0.25}, "r2SCAN": {"vacuum_step_hafnia_less_silica_eV": -0.873, "slab_gap_eV": 2.677, "highest_filled_state_shares": {"O": 0.95, "Si": 0.0, "Hf": 0.05, "In": 0.0}, "lowest_empty_state_shares": {"O": 0.57, "Si": 0.04, "Hf": 0.04, "In": 0.35}, "threshold_shift_V": -0.72, "largest_force_left_eV_per_angstrom": 0.076, "dopants": {"In": {"effective_coordination_number": 4.69, "oxygen_bond_angstrom": 2.124, "share_of_its_oxygens_on_Si": 0.43, "share_of_its_oxygens_on_Hf": 0.64}}, "Si_O_Si_bridges": 42, "oxygens_on_one_Si": 12, "O_O_bonds": 0}, "structure_from_the_learned_potentials": {"cell_angstrom": [10.5, 10.5, 29.0], "elements": "O O O Si O Si O Si O O O Si Si O Si O Si O O Si O O O Si Si O O O Si Si O Si O Si O Si O Si O Si O O Si O Si O O O O Si O O O O O O O O O O Si O Si O Si O O O O O Si O O O O O Hf O Hf Hf Hf Hf O O O O Hf O O Hf O O Hf O O Hf O O Hf O O O Hf O O O O Hf O Hf Hf O O O Hf O Hf O Hf O Hf O O Hf O O O O O O O O O O Hf Hf O Hf O Hf O O Hf O In In O In In O O O O In O O O O O O In O In In", "tags": "00010110010111000001011011011100011010101001101101001010110000110101000111112111221121212222221222112111212122122211121211122221211211212212211211111111111111111111", "positions_angstrom": [[5.747, 2.725, 7.618], [1.735, 3.892, 5.65], [0.318, 4.396, 7.796], [6.107, 3.247, 9.129], [6.294, 5.914, 7.478], [4.154, 7.199, 12.362], [2.195, 4.178, 9.862], [0.259, 4.372, 6.169], [9.318, 0.576, 5.388], [8.632, 4.803, 12.666], [5.131, 6.697, 5.382], [9.603, 8.382, 11.179], [0.846, 4.9, 9.256], [3.507, 3.436, 11.992], [8.843, 1.992, 6.048], [10.344, 5.91, 5.766], [7.461, 5.685, 8.58], [9.013, 8.357, 6.028], [1.593, 8.544, 7.752], [6.585, 7.863, 10.64], [6.5, 4.325, 5.427], [5.617, 8.818, 9.753], [10.004, 9.737, 12.107], [5.953, 2.95, 6.029], [1.494, 8.0, 9.24], [5.731, 7.493, 11.988], [3.918, 0.04, 8.615], [10.122, 4.787, 10.332], [9.924, 5.296, 11.89], [4.206, 8.951, 8.968], [9.634, 3.344, 5.558], [9.035, 6.769, 6.23], [1.346, 0.962, 8.42], [3.574, 4.468, 10.706], [6.388, 2.928, 12.79], [6.416, 5.857, 5.849], [0.183, 8.577, 9.989], [2.049, 9.017, 6.269], [6.406, 2.079, 10.188], [10.226, 0.905, 8.451], [7.038, 6.489, 9.91], [4.352, 7.884, 7.721], [3.193, 3.701, 6.378], [1.336, 6.423, 9.148], [8.745, 6.616, 16.809], [0.735, 9.336, 5.412], [2.928, 8.452, 9.872], [8.106, 5.253, 16.254], [9.304, 1.963, 7.617], [6.532, 1.639, 11.761], [8.743, 6.346, 7.802], [9.842, 10.011, 7.724], [0.794, 4.756, 12.641], [4.4, 3.028, 5.465], [8.02, 8.612, 10.902], [3.531, 5.275, 6.859], [4.876, 4.156, 9.763], [3.628, 6.016, 11.304], [7.236, 1.981, 5.713], [2.794, 10.474, 6.377], [9.833, 9.723, 6.124], [7.792, 6.409, 5.274], [9.573, 0.833, 11.588], [10.5, 1.827, 12.376], [3.943, 6.858, 6.485], [9.755, 0.906, 9.989], [7.516, 4.09, 8.897], [9.873, 6.946, 11.836], [2.828, 7.73, 5.672], [3.059, 2.506, 7.5], [2.815, 0.906, 7.73], [5.456, 0.526, 12.098], [1.012, 3.318, 17.702], [2.432, 0.708, 13.343], [6.063, 3.715, 15.342], [9.954, 1.026, 17.918], [0.524, 5.607, 23.295], [5.689, 2.848, 20.103], [6.1, 5.061, 16.941], [9.281, 0.823, 16.132], [2.276, 8.271, 22.19], [7.523, 5.608, 23.295], [7.707, 7.536, 17.729], [6.011, 6.851, 15.963], [7.525, 6.86, 21.712], [2.232, 0.737, 19.032], [9.274, 8.271, 22.193], [2.307, 5.802, 18.897], [7.522, 4.136, 21.907], [5.771, 3.02, 22.197], [0.523, 9.386, 21.908], [9.272, 4.46, 23.722], [7.525, 0.355, 23.301], [7.522, 1.609, 21.72], [0.93, 7.61, 14.04], [0.524, 0.354, 23.302], [5.778, 9.708, 23.723], [2.274, 4.458, 23.725], [0.609, 8.023, 16.059], [2.32, 3.023, 20.073], [7.526, 9.389, 21.904], [5.739, 8.031, 20.094], [7.413, 6.97, 19.638], [8.078, 5.169, 19.206], [5.769, 1.652, 23.674], [4.031, 7.974, 17.82], [2.272, 6.9, 23.663], [0.645, 7.242, 19.368], [5.774, 6.903, 23.665], [4.022, 5.607, 23.293], [2.499, 4.543, 17.346], [4.02, 4.134, 21.905], [9.272, 9.706, 23.726], [9.275, 1.65, 23.674], [0.61, 2.072, 19.179], [9.288, 7.812, 20.024], [4.012, 7.368, 15.818], [2.271, 1.648, 23.676], [5.615, 1.679, 16.708], [5.771, 4.462, 23.719], [3.896, 1.962, 19.471], [5.573, 5.725, 18.855], [2.517, 8.947, 15.837], [2.272, 3.017, 22.2], [0.523, 6.859, 21.71], [4.024, 6.86, 21.71], [2.276, 9.705, 23.72], [5.124, 9.006, 15.031], [9.276, 6.901, 23.667], [4.694, 0.549, 18.047], [2.35, 8.108, 20.082], [0.523, 1.607, 21.718], [7.286, 0.267, 16.298], [0.924, 8.674, 17.993], [9.272, 3.02, 22.199], [4.057, 6.919, 19.539], [4.021, 1.608, 21.718], [5.776, 8.271, 22.191], [1.92, 6.272, 16.084], [4.026, 0.355, 23.301], [4.028, 9.387, 21.907], [9.367, 2.8, 20.042], [7.548, 3.338, 19.497], [0.524, 4.134, 21.908], [4.585, 3.292, 13.907], [1.278, 9.561, 13.513], [4.174, 5.37, 16.459], [1.699, 2.676, 12.964], [2.831, 9.696, 17.855], [4.043, 3.084, 17.724], [4.688, 1.452, 14.992], [6.926, 2.986, 17.656], [9.133, 2.409, 15.09], [6.969, 8.704, 15.932], [8.982, 7.763, 15.645], [10.204, 6.522, 17.52], [3.948, 6.438, 13.83], [2.602, 3.764, 14.573], [3.356, 8.601, 12.586], [8.04, 1.055, 11.992], [1.922, 5.739, 14.031], [10.483, 9.963, 15.282], [4.337, 10.306, 13.607], [7.899, 3.727, 14.204]]}, "structure_after_r2SCAN": {"cell_angstrom": [10.5, 10.5, 29.0], "elements": "O O O Si O Si O Si O O O Si Si O Si O Si O O Si O O O Si Si O O O Si Si O Si O Si O Si O Si O Si O O Si O Si O O O O Si O O O O O O O O O O Si O Si O Si O O O O O Si O O O O O Hf O Hf Hf Hf Hf O O O O Hf O O Hf O O Hf O O Hf O O Hf O O O Hf O O O O Hf O Hf Hf O O O Hf O Hf O Hf O Hf O O Hf O O O O O O O O O O Hf Hf O Hf O Hf O O Hf O In In O In In O O O O In O O O O O O In O In In", "tags": "00010110010111000001011011011100011010101001101101001010110000110101000111112111221121212222221222112111212122122211121211122221211211212212211211111111111111111111", "positions_angstrom": [[5.747, 2.725, 7.618], [1.735, 3.892, 5.65], [0.318, 4.396, 7.796], [6.158, 3.195, 9.126], [6.294, 5.914, 7.478], [4.274, 7.144, 12.232], [2.247, 4.13, 9.827], [0.259, 4.372, 6.169], [9.318, 0.576, 5.388], [8.674, 4.734, 12.548], [5.131, 6.697, 5.382], [9.666, 8.349, 11.177], [0.914, 4.884, 9.231], [3.534, 3.49, 12.02], [8.843, 1.992, 6.048], [10.344, 5.91, 5.766], [7.461, 5.685, 8.58], [9.013, 8.357, 6.028], [1.593, 8.544, 7.752], [6.662, 7.9, 10.584], [6.5, 4.325, 5.427], [5.678, 8.833, 9.693], [10.098, 9.699, 12.087], [5.953, 2.95, 6.029], [1.552, 7.969, 9.227], [5.836, 7.491, 11.919], [3.918, 0.04, 8.615], [10.201, 4.8, 10.302], [9.996, 5.264, 11.862], [4.239, 8.96, 8.956], [9.634, 3.344, 5.558], [9.035, 6.769, 6.23], [1.346, 0.962, 8.42], [3.62, 4.432, 10.673], [6.479, 2.862, 12.677], [6.416, 5.857, 5.849], [0.236, 8.51, 9.979], [2.049, 9.017, 6.269], [6.536, 1.988, 10.111], [10.226, 0.905, 8.451], [7.083, 6.504, 9.894], [4.352, 7.884, 7.721], [3.193, 3.701, 6.378], [1.453, 6.389, 9.1], [9.09, 6.457, 16.52], [0.735, 9.336, 5.412], [2.968, 8.457, 9.866], [8.449, 5.092, 15.966], [9.304, 1.963, 7.617], [6.635, 1.557, 11.689], [8.743, 6.346, 7.802], [9.842, 10.011, 7.724], [0.833, 4.684, 12.647], [4.4, 3.028, 5.465], [8.097, 8.627, 10.869], [3.531, 5.275, 6.859], [4.927, 4.061, 9.778], [3.706, 6.018, 11.147], [7.236, 1.981, 5.713], [2.794, 10.474, 6.377], [9.833, 9.723, 6.124], [7.792, 6.409, 5.274], [9.663, 0.784, 11.573], [10.649, 1.806, 12.236], [3.943, 6.858, 6.485], [9.741, 0.848, 9.97], [7.516, 4.09, 8.897], [9.911, 6.914, 11.841], [2.828, 7.73, 5.672], [3.059, 2.506, 7.5], [2.815, 0.906, 7.73], [5.578, 0.413, 11.975], [1.397, 3.159, 17.458], [2.6, 0.668, 13.229], [6.329, 3.516, 15.23], [10.271, 0.907, 17.756], [0.956, 5.49, 23.011], [6.107, 2.724, 19.822], [6.454, 4.953, 16.737], [9.572, 0.731, 15.977], [2.707, 8.154, 21.906], [7.954, 5.49, 23.011], [8.034, 7.353, 17.439], [6.343, 6.696, 15.662], [7.956, 6.743, 21.427], [2.621, 0.611, 18.805], [9.705, 8.153, 21.909], [2.685, 5.682, 18.609], [7.953, 4.019, 21.623], [6.202, 2.903, 21.913], [0.954, 9.269, 21.623], [9.703, 4.342, 23.438], [7.956, 0.238, 23.017], [7.953, 1.492, 21.435], [1.176, 7.524, 13.849], [0.955, 0.237, 23.017], [6.209, 9.591, 23.438], [2.705, 4.34, 23.44], [0.925, 7.934, 15.869], [2.743, 2.912, 19.8], [7.958, 9.271, 21.62], [6.161, 7.9, 19.806], [7.823, 6.821, 19.369], [8.359, 4.992, 18.845], [6.2, 1.535, 23.389], [4.415, 7.879, 17.562], [2.703, 6.783, 23.378], [1.071, 7.087, 19.111], [6.205, 6.785, 23.381], [4.454, 5.49, 23.009], [2.871, 4.38, 17.056], [4.451, 4.017, 21.621], [9.703, 9.589, 23.441], [9.706, 1.533, 23.389], [1.013, 1.931, 18.953], [9.69, 7.65, 19.733], [4.343, 7.25, 15.6], [2.702, 1.53, 23.392], [5.964, 1.555, 16.486], [6.202, 4.344, 23.435], [4.31, 1.835, 19.235], [5.89, 5.585, 18.605], [2.849, 8.889, 15.557], [2.703, 2.9, 21.916], [0.954, 6.742, 21.426], [4.455, 6.743, 21.426], [2.707, 9.588, 23.436], [5.446, 8.873, 14.809], [9.707, 6.783, 23.383], [5.072, 0.416, 17.841], [2.758, 7.988, 19.813], [0.954, 1.49, 21.434], [7.609, 0.114, 16.052], [1.329, 8.55, 17.77], [9.703, 2.902, 21.915], [4.448, 6.813, 19.281], [4.452, 1.491, 21.434], [6.208, 8.154, 21.907], [2.288, 6.231, 15.899], [4.457, 0.237, 23.016], [4.459, 9.27, 21.622], [9.824, 2.754, 19.792], [7.975, 3.135, 19.214], [0.955, 4.017, 21.624], [4.744, 3.244, 13.854], [1.506, 9.48, 13.353], [4.538, 5.241, 16.198], [1.785, 2.603, 13.028], [3.211, 9.601, 17.586], [4.459, 2.963, 17.472], [4.895, 1.354, 14.838], [7.387, 2.745, 17.386], [9.494, 2.306, 14.891], [7.318, 8.548, 15.643], [9.311, 7.609, 15.362], [10.543, 6.405, 17.246], [4.151, 6.297, 13.642], [2.755, 3.69, 14.614], [3.485, 8.537, 12.505], [8.145, 1.013, 12.026], [2.128, 5.656, 13.882], [10.768, 9.869, 15.154], [4.5, 10.217, 13.535], [8.133, 3.562, 14.076]]}, "run_times": ["melt and quench of 2 cells with the learned potential PET-MAD, 64 runs (164 atoms): 2,241 to 4,167 s each on 4 vCPUs (AMD EPYC, Intel Xeon).", "r²SCAN relaxation, 127 runs (164 atoms): 98 to 1,196 s each on 16 vCPUs (AMD EPYC, Intel Xeon).", "HSE06 single point, 4 runs (164 atoms): 420 to 508 s each on 16 vCPUs (AMD EPYC)."]}